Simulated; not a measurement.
{"formula": "ScTeSe4", "space_group": "C2/m", "property": "optical response and colour of a metal", "method": {"name": "r²SCAN+rVV10", "program": "dft", "known_error": "In our tests on 21 metals, its reflectance near 633 nm missed the measured one by 4 percentage points in the median, but by 19 to 28 in copper, TiN and AuAl₂, and in an earlier test by 38 in VN."}, "notes": ["The spectrum is that of independent particles, without local fields or spin–orbit coupling. The free electrons' damping isn't calculated, but taken as 0.1 eV. The transitions between bands are smeared by 0.1 eV, and their lifetimes, which would smooth peaks and dips, are left out.", "A reflectance is a flat surface's at normal incidence, and the colour is that of its mirror reflection in daylight. They and ε are means over polarisations. The film is free-standing and has that mean ε, and the sunlight is AM1.5G. The sphere is far smaller than the wavelength, and a value for a range is a mean over photon energy.", "Local fields would change ε most for light polarised perpendicular to its layers.", "The lowest plasmon is taken as the first energy at which ε₁ rises through zero with an ε₂ under 2, or under 5 if that zero is sharp. The strongest peak of energy loss can lie far higher."], "structure": {"cell": {"a": 12.078, "b": 3.825, "c": 6.755, "beta": 96.62}, "sites": [["Sc", "2a", 0, 0, 0], ["Te", "2d", 0, 0.5, 0.5], ["Se", "4i", 0.135, 0, 0.3532], ["Se", "4i", 0.3728, 0, 0.1378]], "relaxed_in": "r²SCAN+rVV10", "starting_structure": "a calculated one from the Alexandria database"}, "values": {"unscreened_plasma_energy_of_free_electrons_eV": 2.55, "least_unscreened_plasma_energy_over_polarisations_eV": 2.06, "polarisation_of_plasmon_and_onset": "in the direction in which the crystal conducts best", "lowest_plasmon_eV": 7.24, "interband_onset_eV": null, "reflectance_percent": {"450 nm": 41, "550 nm": 37, "633 nm": 35, "650 nm": 33}, "permittivity_at_633_nm": {"ε1": 14, "ε2": 5.2}, "interband_ε2": {"0.5 eV": 18, "0.75 eV": 9.7, "1 eV": 5.8, "1.25 eV": 4.2, "1.5 eV": 3.5, "2 eV": 5.8, "3 eV": 17, "5 eV": 9.5}, "colour_CIELAB": {"L*": 67, "a*": 0, "b*": -5, "C*": 5}, "sunlight_absorbed_by_an_opaque_piece_percent": 64, "daylight_through_a_10_nm_film_percent": 40, "width_of_hyperbolic_range_eV": 0.0, "absorption_of_a_small_sphere_in_water_um2_per_um3": {"400 to 700 nm": 6.0, "700 to 1350 nm": 5.8}, "mean_interband_ε2_from_800_to_2500_nm": 7.5}, "ground_state": {"method": "r²SCAN+rVV10", "program": "dft", "energy_above_hull_meV_per_atom": 109, "magnetic_order": "none"}, "notes_on_the_results": {"notes": ["The free electrons' plasma energy is 2.55 eV (3.1 at 19° from c, 2.3 along b and 2.1 at 25° from a). The plasmon is given for light polarised in the direction in which the crystal conducts best. That polarisation's ε₁ first rises through zero at 1.25 eV, but with an ε₂ of 4.9 that is too damped to count as a plasmon. With such a loss a zero counts only if its width is under a fifth of its energy, and this one's width is 0.41 eV. The lowest zero that is sharp, or has little loss, is the plasmon at 7.24 eV.", "Up to 8 eV, the mean ε₂ of the transitions between bands has a local peak of 20 at 3.2 eV. For light polarised in the direction in which the crystal conducts best, the ε₂ of the transitions between bands is already over 1 at 0.3 eV, the lowest energy that is looked at, so no onset is given. A clear window, in which it stays under 1 just above the plasmon, is looked for only where the plasmon lies under 5 eV.", "At 633 nm, by axis, ε is 9.8 + 3.3i along a, 14 + 5.0i perpendicular to the ab plane and 17 + 7.3i along b. Depending on the polarisation, the reflectance runs from 28 to 40%, a contrast of 12 points.", "Between 0.5 and 5 eV, a small sphere of it in water absorbs with its most prominent peak at 1.30 eV, where its cross-section for each volume is 8.4 μm² per μm³ and ε is −0.43 + 5.5i for the polarisation that absorbs most. By 5 eV that cross-section has risen further, to 55. The sphere's plasmon needs ε₁ near −3.5 and a small ε₂.", "From 3.44 eV to 4.60 eV, ε₁ is negative for one polarisation and positive for another, and that is the widest of several such stretches. But to count as hyperbolic it has to be larger in size than ε₂ in both, and no such range is 0.05 eV wide. Within that stretch it comes nearest at 4.18 eV, where ε is −6.4 + 16i at 39° from c and 4.7 + 12i at 46° from a."]}, "run_times": {"this_property": ["r²SCAN+rVV10 single point with independent-particle optics (6 atoms, 432 k-points, 49 empty bands): 27 min on 4 vCPUs (AMD EPYC)."]}}